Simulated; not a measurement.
{"formula": "ZrTi2W", "space_group": "P4/mmm", "property": "optical response and colour of a metal", "method": {"name": "r²SCAN", "program": "dft", "known_error": "In our tests on 21 metals, its reflectance near 633 nm missed the measured one by 4 percentage points in the median, but by 19 to 28 in copper, TiN and AuAl₂, and in an earlier test by 38 in VN."}, "notes": ["The spectrum is that of independent particles, without local fields or spin–orbit coupling. The free electrons' damping isn't calculated, but taken as 0.1 eV. The transitions between bands are smeared by 0.1 eV, and their lifetimes, which would smooth peaks and dips, are left out.", "A reflectance is a flat surface's at normal incidence, and the colour is that of its mirror reflection in daylight. They and ε are means over polarisations. The film is free-standing and has that mean ε, and the sunlight is AM1.5G. The sphere is far smaller than the wavelength, and a value for a range is a mean over photon energy.", "The lowest plasmon is taken as the first energy at which ε₁ rises through zero with an ε₂ under 2, or under 5 if that zero is sharp. The strongest peak of energy loss can lie far higher. Over 8 eV ε₁ often grazes zero, so the plasmon can be many eV wide, and another zero could have counted. Its energy hasn't been tested against measurement."], "values": {"unscreened_plasma_energy_of_free_electrons_eV": 4.95, "least_unscreened_plasma_energy_over_polarisations_eV": 4.04, "polarisation_of_plasmon_and_onset": "across c", "lowest_plasmon_eV": 18.66, "interband_onset_eV": null, "reflectance_percent": {"450 nm": 50, "550 nm": 56, "633 nm": 57, "650 nm": 58}, "permittivity_at_633_nm": {"ε1": -3.0, "ε2": 20}, "interband_ε2": {"0.5 eV": 66, "0.75 eV": 50, "1 eV": 34, "1.25 eV": 28, "1.5 eV": 29, "2 eV": 19, "3 eV": 16, "5 eV": 13}, "plasmonic_quality_−ε1/ε2_at_633_nm": 0.15, "colour_CIELAB": {"L*": 79, "a*": 0, "b*": 5, "C*": 5}, "sunlight_absorbed_by_an_opaque_piece_percent": 39, "daylight_through_a_10_nm_film_percent": 23, "width_of_hyperbolic_range_eV": 0.0, "absorption_of_a_small_sphere_in_water_um2_per_um3": {"400 to 700 nm": 14, "700 to 1350 nm": 4.7}, "mean_interband_ε2_from_800_to_2500_nm": 39}, "structure": {"cell": {"a": 3.245, "c": 6.876}, "sites": [["Zr", "1a", 0, 0, 0], ["Ti", "2h", 0.5, 0.5, 0.2897], ["W", "1b", 0, 0, 0.5]], "relaxed_in": "r²SCAN", "starting_structure": "a calculated one from the Alexandria database"}, "ground_state": {"method": "r²SCAN", "program": "dft", "energy_above_hull_meV_per_atom": 128, "magnetic_order": "none"}, "notes_on_the_results": {"notes": ["The free electrons' plasma energy is 4.95 eV (5.4 across c and 4.0 along c). The plasmon is given for light polarised across c, where the crystal conducts best. That polarisation's ε₁ first rises through zero at 2.48 eV, but with an ε₂ of 15 that is too damped to count as a plasmon. The lowest zero that is sharp, or has little loss, is the plasmon at 18.66 eV.", "Up to 8 eV, the mean ε₂ of the transitions between bands has a local peak of 19 at 4.4 eV. For light polarised across c, the ε₂ of the transitions between bands is already over 1 at 0.3 eV, the lowest energy that is looked at, so no onset is given. A clear window, in which it stays under 1 just above the plasmon, is looked for only where the plasmon lies under 5 eV.", "At 633 nm, depending on the polarisation, it reflects 58% across c and 55% along c, a contrast of 3 points.", "The absorption of a small sphere of it in water has no strong, clear peak between 0.5 and 5 eV, but rises to 39 μm² per μm³ by 5 eV. The sphere's plasmon needs ε₁ near −3.5 and a small ε₂.", "From 2.49 eV to 3.89 eV, ε₁ is negative for one polarisation and positive for another, and that is the widest of several such stretches. But to count as hyperbolic it has to be larger in size than ε₂ in both, and no such range is 0.05 eV wide. Within that stretch it comes nearest at 3.10 eV, where ε is 1.6 + 15i across c and −1.7 + 16i along c."]}, "run_times": {"this_property": ["r²SCAN single point with independent-particle optics (4 atoms, 784 k-points, 196-point k-mesh for the optics, 69 bands, k·p interpolation between the k-points): 25 s on 4 vCPUs (AMD EPYC)."]}}